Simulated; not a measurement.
{"formula": "Fr2Zn2S3", "space_group": "C2/m", "property": "refractive index and optical absorption", "method": {"name": "r²SCAN+rVV10 by independent particles, moved to HSE06's gap, without excitons, local fields, phonons or spin–orbit coupling", "program": "dft", "known_error": "In our tests on 54 crystals with direct gaps over 1.2 eV, it missed the refractive index measured below the gap by 3% on average, while Abbe numbers were about a quarter too high, and absorption near the edge was often only half the measured."}, "notes": ["The onsets share the error of HSE06's gap. In our tests on 150 semiconductors to which it gave 1 to 4 eV, HSE06 missed the measured gap by 0.3 eV on average, and was up to about 1 eV too narrow in ionic ones.", "The remaining notes are on the crystal's structure and ground state.", "Nearly all the compounds of Fr from which the hull is built are copies of like elements' compounds, so a missing competing phase is likelier than usual.", "The gap in r²SCAN+rVV10 is typically 20 to 30% too narrow, by our tests."], "values": {"refractive_index_at_long_wavelengths": 2.17, "electronic_permittivity": 4.7, "refractive_index_at_589_nm": 2.26, "refractive_index_at_589_nm_by_polarisation": {"perpendicular to the ab plane": 2.22, "along b": 2.27, "along a": 2.3}, "birefringence_at_long_wavelengths": 0.064, "birefringence_at_589_nm": 0.081, "abbe_number": 15, "onset_of_direct_absorption_at_1_per_μm_eV": 3.06, "onset_above_band_gap_eV": 0.3, "onset_of_direct_absorption_at_10_per_μm_eV": 4.22, "direct_absorption_at_589_nm_per_μm": 0, "efficiency_of_an_ideal_solar_cell_0.5_μm_thick_by_direct_absorption_percent": 5.0}, "structure": {"cell": {"a": 13.196, "b": 4.03, "c": 8.765, "beta": 123.63}, "sites": [["Fr", "4i", 0.4235, 0, 0.6437], ["Zn", "4i", 0.1917, 0, 0.0622], ["S", "2a", 0, 0, 0], ["S", "4i", 0.1966, 0, 0.7893]], "relaxed_in": "r²SCAN+rVV10", "starting_structure": "a guess, made by putting other elements into a known structure and scaling its cell"}, "ground_state": {"method": "r²SCAN+rVV10", "program": "dft", "energy_above_hull_meV_per_atom": 53, "magnetic_order": "none"}, "notes_on_the_results": {"notes": ["Every transition is moved up by 0.57 eV, which makes the least direct gap 2.76 eV, as in HSE06. That is also its band gap.", "The transition across r²SCAN+rVV10's least direct gap, at Γ, is allowed: its Kane energy 2|p|²/m is 1.34 eV, as a mean over polarisations.", "Direct absorption that is under 1 per μm, but can still matter in a thick piece, begins at the least direct gap of 2.76 eV.", "Some polarisation reaches 1 per μm at 2.80 eV, and at 3.31 eV all of them do, a spread of 0.52 eV. The first polarisation lies along b and the last at 55° from a, 90° apart.", "Up to 10 eV, the mean ε₂, smoothed by 0.1 eV, has a peak of 6.8 at 7.0 eV.", "Sunlight (AM1.5G) offers 3.4 mA/cm² above the band gap of 2.76 eV, of which a film 500 nm thick on a mirror, with no reflection at its front, absorbs 2.2. With only the radiative loss of a perfect absorber with that gap, a film's efficiency would be 5.0%."]}, "run_times": {"this_property": ["HSE06 single point with band energies (7 atoms, 54 k-points, bands at 5 k-points): 14 s on 16 vCPUs (Intel Xeon).", "r²SCAN+rVV10 single point with independent-particle optics, 2 runs (7 atoms, 108 k-points): 41 s (1 k-point for the optics, 14 empty bands) and 6.0 min (36 empty bands, k·p interpolation between the k-points) on 4 vCPUs (Intel Xeon).", "Together these used 31 vCPU-minutes."]}}